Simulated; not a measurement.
{"formula": "PtTe2", "space_group": "P-3m1", "property": "Bader charges", "method": {"name": "r²SCAN+rVV10, with Bader's analysis of the density", "program": "our DFT code", "known_error": "In our tests on over 100 crystals, our DFT code's and VASP's mean charges of an element differed by 0.01 e in the median, and by about 0.3 e at most, in perchlorates, where our DFT code's match a calculation with all the electrons."}, "notes": ["A Bader charge is not an oxidation state: in a salt it's usually smaller, and in an alloy it also counts how the atoms share the space.", "Our own script averages the atoms' charges, and gives any maximum of the density on a bond between two like atoms of a non-metal or metalloid to those atoms.", "Electrons between the atoms, as in an electride, count as an atom's unless the density has a maximum there.", "The values leave out spin–orbit coupling."], "structure": {"cell": {"a": 4.041, "c": 5.301}, "sites": [["Pt", "1a", 0, 0, 0], ["Te", "2d", "1/3", "2/3", 0.2569]], "relaxed_in": "r²SCAN+rVV10", "starting_structure": "a measured one from the Crystallography Open Database"}, "values": {"mean_charges_e": {"Pt": -0.45, "Te": 0.22}, "mean_basin_volumes_Å3": {"Pt": 21.1, "Te": 26.9}}, "ground_state": {"method": "r²SCAN+rVV10", "program": "our DFT code", "energy_above_hull_meV_per_atom": 0, "magnetic_order": "none"}, "run_times": {"this_property": ["Our DFT code, r²SCAN+rVV10 single point with Bader charges (3 atoms, 3,757 k-points): 17 s on 4 vCPUs (AMD EPYC)."]}}